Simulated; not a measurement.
{"formula": "Gd3Al5O12", "space_group": "Ia-3d", "property": "refractive index and optical absorption", "method": {"name": "r²SCAN by independent particles, moved to HSE06's gap, without excitons, local fields, phonons or spin–orbit coupling", "program": "dft", "known_error": "We have no test on magnets, and in our tests on 54 other crystals with direct gaps over 1.2 eV, it missed the refractive index measured below the gap by 3% on average."}, "notes": ["In a magnet one shift for all transitions is crude, and those within an ion's own shell, which colour many such crystals, are missing. r²SCAN misplaces the f levels of Gd, so the transitions from or to them are unreliable.", "The remaining notes are on the crystal's structure and ground state.", "The gap in r²SCAN is typically 20 to 30% too narrow, by our tests.", "r²SCAN can choose the wrong magnetic order, or give one to a crystal that really has none."], "caution": "The crystal's structure or ground state is in some doubt; see the notes after the results.", "structure": {"cell": {"a": 12.107}, "sites": [["Gd", "24c", 0.125, 0, 0.25], ["Al", "16a", 0, 0, 0], ["Al", "24d", 0.375, 0, 0.25], ["O", "96h", 0.0317, 0.049, 0.6483]], "relaxed_in": "r²SCAN", "starting_structure": "a calculated one from the Materials Project"}, "values": {"refractive_index_at_long_wavelengths": 1.83, "electronic_permittivity": 3.36, "refractive_index_at_589_nm": 1.85, "abbe_number": 60, "onset_of_direct_absorption_at_1_per_μm_eV": 6.26, "onset_above_band_gap_eV": 0.27, "onset_of_direct_absorption_at_10_per_μm_eV": 6.61, "direct_absorption_at_589_nm_per_μm": 0, "efficiency_of_an_ideal_solar_cell_0.5_μm_thick_by_direct_absorption_percent": 0.0}, "ground_state": {"method": "r²SCAN", "program": "dft", "energy_above_hull_meV_per_atom": 0, "magnetic_order": "antiferromagnetic", "kind_of_order_is_decided_in_this_method": false}, "notes_on_the_results": {"notes": ["Every transition is moved up by 1.18 eV, which makes the least direct gap 5.99 eV, as in HSE06. That is also its band gap.", "The transition across r²SCAN's least direct gap, at Γ, is weak: its Kane energy 2|p|²/m is 0.02 eV, as a mean over polarisations. That is summed over the 3 transitions within about 0.03 eV of the lowest. The first transition at that point whose mean Kane energy is 1 eV or more lies 0.60 eV higher.", "The polarisations' onsets lie close together: their spread, from where one reaches 1 per μm to where all do, is 0.07 eV.", "Up to 13 eV, the mean ε₂, smoothed, has a peak of 5.6 at 10.4 eV.", "The onsets share the error of HSE06's gap. In our tests on crystals other than halides to which it gave 4 to 6 eV, HSE06 missed 14 measured band gaps by 0.4 eV on average, nearly always too narrow, and 28 edges of absorption by as much, either way.", "The remaining notes are on the crystal's structure and ground state.", "The magnetic order is undecided, since the lowest states are too close to rank with confidence.", "The gap depends on the order: in r²SCAN and on the same k-points, another state, with a net moment of 7.0 μB per formula unit, has a gap that is 0.13 eV narrower."]}, "run_times": {"this_property": ["HSE06 single point with band energies (80 atoms, 2×2×2 k-mesh, bands at 1 k-point, spin-polarised): 2.2 min on 32 vCPUs (Intel Xeon).", "r²SCAN single point with independent-particle optics, 2 runs (80 atoms, 4×4×4 k-mesh, spin-polarised): 9.4 min (1 k-point for the optics, 279 empty bands) and 1.8 h (349 empty bands) on 16 vCPUs (AMD EPYC).", "Together these used 32 vCPU-hours."]}}